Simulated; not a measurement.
{"formula": "ZnTe", "space_group": "F-43m", "property": "the gap in a hybrid whose exact exchange follows the crystal's screening at every distance", "method": {"name": "a range-separated dielectric-dependent hybrid, starting from the crystal as relaxed in r²SCAN+rVV10", "program": "dft", "run_in": "DD-RSH-CAM with spin–orbit coupling", "in_general": "DD-RSH-CAM (Chen et al., 2018, Phys. Rev. Materials 2, 073803) has full exact exchange at short range, and at long range a share 1/ε∞, by r²SCAN. Elements beyond Ni bring spin–orbit coupling, except beside some lanthanides. Zero-point motion is omitted. On 37 semiconductors without O or Cu, at measured cells, its mean error was 0.16 eV, and plain HSE06's 0.22. Many oxides' gaps are 0.5 to 1 eV too wide. The DFT code gives the permittivity, the screening and the levels. Our own scripts fit the range, and find the band edges, taking levels between the k-mesh's points from a like hybrid of shorter range."}, "notes": ["The share at long range is the inverse of the electronic permittivity, which by perturbation theory in r²SCAN is 7.83."], "structure": {"cell": {"a": 6.082}, "sites": [["Zn", "4a", 0, 0, 0], ["Te", "4c", 0.25, 0.25, 0.25]], "relaxed_in": "r²SCAN+rVV10", "starting_structure": "a measured one from the Crystallography Open Database"}, "values": {"band_gap_by_DD-RSH-CAM_in_eV": 2.5, "excess_of_the_least_direct_gap_over_the_band_gap_by_DD-RSH-CAM_in_eV": 0, "electronic_permittivity_by_r²SCAN": 7.83, "inverse_range_of_the_screening_in_Å⁻¹": 1.17}, "notes_on_the_results": {"notes": ["The DFT code calculated the crystal as relaxed in r²SCAN+rVV10, with no atom moved, and made its orbitals self-consistent in the dielectric-dependent hybrid DD-RSH-CAM. Here its share of exact exchange falls from 100% at short range to 12.8% at long range, and the rest is PBE's. The share is half way down when two electrons are 0.41 Å apart.", "The inverse range, μ = 1.17 Å⁻¹, is fitted to the screening, as calculated at 258 wavevectors in the random-phase approximation on r²SCAN's bands.", "Band gap in DD-RSH-CAM, with spin–orbit coupling: 2.50 eV, direct, at Γ. Without the coupling the band gap is 2.80 eV."]}, "run_times": {"this_calculation": ["r²SCAN DFPT permittivity and Born charges with their ground state (2 atoms, 7×7×7 k-mesh, 8×8×8 k-mesh for the field's response in a reduced basis): 26 s on 4 vCPUs (Intel Xeon).", "RPA@r²SCAN dielectric matrix at one q-point with its ground state (2 atoms, 2×2×2 k-mesh, 505 empty bands, 150 eV screening cutoff): 3 s on 4 vCPUs (Intel Xeon).", "DD-RSH-CAM single point (2 atoms, 6×6×6 k-mesh): 19 s on 16 vCPUs (Intel Xeon).", "DD-RSH-CAM's screened stand-in single point with band energies (2 atoms, 6×6×6 k-mesh, bands at 3 k-points): 40 s on 16 vCPUs (Intel Xeon).", "r²SCAN+SOC single point with band energies (2 atoms, 5×5×5 k-mesh, with a search for the band edges over many further k-points): 6 s on 4 vCPUs (Intel Xeon).", "DD-RSH-CAM+SOC single point (2 atoms, 6×6×6 k-mesh): 23 s on 16 vCPUs (Intel Xeon).", "Together these used 24 vCPU-minutes."]}}